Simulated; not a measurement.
{"formula": "Co2SiO4", "space_group": "Pnma", "property": "relaxed structure and ground state", "method": {"name": "rVV10", "program": "VASP 6.6.1", "in_general": "The crystal is relaxed with density functional theory in VASP, a plane-wave PAW code, using rVV10, a nonlocal van der Waals functional, with spin. DFT starts from a learned potential's guess (PET-MAD or PET-OMat) where that lies near the starting structure, and from the starting structure too where the guess goes far. A few collinear magnetic orders are tried wherever a moment survives, and the relaxation keeps the starting symmetry unless such an order lowers it. All this is at 0 K, for perfectly ordered crystals, without zero-point energy, spin–orbit coupling or a Hubbard U. VASP gives the energies, forces and stresses, and our own optimiser moves the atoms and the cell, with the stress corrected for the finite cutoff.", "caveats": ["This functional's exchange is a GGA's, which makes a magnetic insulator's gap far too narrow, or closes it. In our test rev-vdW-DF2 gave NiCl₂ 1.0 eV, where HSE06 gave 4.2."]}, "notes": ["This functional's exchange is a GGA's, which makes a magnetic insulator's gap far too narrow, or closes it. In our test rev-vdW-DF2 gave NiCl₂ 1.0 eV, where HSE06 gave 4.2."], "values": {"volume_Å3_per_atom": 10.75, "density_g_per_cm3": 4.63, "formation_energy_eV_per_atom": -1.676, "band_gap_eV": 0.17, "least_direct_gap_eV": 0.2, "magnetic_order": "antiferromagnetic", "net_spin_moment_μB_per_formula_unit": 0.0, "largest_atomic_spin_moment_μB": 2.44}, "structure": {"cell": {"a": 10.347, "b": 5.995, "c": 4.854}, "sites": [["Co", "4a", 0, 0, 0], ["Co", "4c", 0.2211, 0.25, 0.4917], ["Si", "4c", 0.4034, 0.25, 0.9304], ["O", "4c", 0.0512, 0.25, 0.7134], ["O", "4c", 0.4074, 0.25, 0.2677], ["O", "8d", 0.1662, 0.531, 0.2811]], "relaxed_in": "rVV10", "starting_structure": "a measured one from the Crystallography Open Database", "before_relaxation": {"space_group": "Pnma", "cell": {"a": 10.3, "b": 6.003, "c": 4.782}, "sites": [["Co", "4a", 0, 0, 0], ["Co", "4c", 0.2235, 0.25, 0.4914], ["Si", "4c", 0.4051, 0.25, 0.9282], ["O", "4c", 0.0513, 0.25, 0.7156], ["O", "4c", 0.408, 0.25, 0.2671], ["O", "8d", 0.1642, 0.5336, 0.2817]]}}, "measured": ["Measured at 300 K: a = 10.300 Å, b = 6.003 Å and c = 4.782 Å (Sazonov et al., Acta Crystallographica B, 2008; COD 2104226). The relaxed volume is 1.8% larger. In the measured cell, the relaxed fractional coordinates put every atom within 0.03 Å of its measured place."], "notes_on_the_results": {"notes": ["Relaxed Co₂SiO₄: space group Pnma, 28 atoms in the primitive cell, 10.75 Å³ per atom, 4.63 g/cm³", "Neighbours: Co1 has 6 O (4 at 2.11 and 2 at 2.20 Å) [CoO₆ octahedron, angles 74 to 106°]. Co2 has 6 O at 2.05 to 2.25 Å [CoO₆ octahedron, angles 71 to 110°]. Si has 4 O (1 at 1.64, 2 at 1.66 and 1 at 1.68 Å) [SiO₄ tetrahedron, angles 102 to 117°]. O1 has 1 Si at 1.68 Å and 3 Co (1 at 2.06 and 2 at 2.11 Å). O2 has 1 Si at 1.64 Å and 3 Co (2 at 2.11 and 1 at 2.21 Å). O3 has 1 Si at 1.66 Å and 3 Co (1 at 2.05, 1 at 2.20 and 1 at 2.25 Å). The shortest Co–Si distance is 2.76 Å, Co–Co 3.00 Å and Si–Si 3.67 Å.", "Formation energy: −1.676 eV per atom, from ferromagnetic hcp Co (space group P6_3/mmc), Si (space group Fd-3m) and O₂ molecules.", "Magnetism: antiferromagnetic, with no net moment. Spins are parallel out to 3.25 Å, and opposed in all of the Co1–Co2 pairs at 3.63 Å and in all at 3.68 Å. The spins form alternating (001) layers, 2.4 Å apart. The moments within atomic spheres, whose radii are about 0.4 of each atom's shortest bond and so grow with it, are Co1 ±2.44, Co2 ±2.42, O1 ±0.05, O2 ±0.12, O3 ±0.03 μB.", "This is the lowest state found from 34 collinear starts. On the structure relaxed from parallel spins, rougher runs with fewer k-points give the states these energies in meV per Co, by the share of pairs that are opposed: this order (none of Co1–Co1 at 3.01 Å, none of Co1–Co2 at 3.18 Å, all at 3.69 Å and none of Co2–Co2 at 5.57 Å), −33; half of Co1–Co1 at 3.01 Å, 1/4 of Co1–Co2 at 3.18 Å, 3/4 at 3.69 Å and none of Co2–Co2 at 5.57 Å, −29; none of Co1–Co1 at 3.01 Å, half of Co1–Co2 at 3.18 Å, half at 3.69 Å and all of Co2–Co2 at 5.57 Å, −25; all of Co1–Co1 at 3.01 Å, half of Co1–Co2 at 3.18 Å, half at 3.69 Å and none of Co2–Co2 at 5.57 Å, −23; parallel, 0. With each relaxed and with the full k-points, this state lies 44 meV per Co below parallel spins. The list leaves out further states, from −23 up.", "Band gap (rVV10): 0.17 eV, indirect, from the zone-boundary point k = (0.5, 0, 0) to the zone-boundary point k = (0, 0, 0.5). The least direct gap is 0.20 eV, at a point near k = (0.5, 0, 0.11). Here k is in the reciprocal axes of the conventional cell."]}, "run_times": {"this_calculation": ["The learned potential PET-OMat, first guess at the structure, which DFT may not use (28 atoms): 12 s on 4 vCPUs (Intel Xeon).", "VASP, rVV10 single point, 39 runs: from 53 s (28 atoms, 36 k-points, light settings) to 24 min (56 atoms, 16 k-points, spin-polarised, light settings) on 32 vCPUs, summing to 5.7 h.", "The learned potential PET-OMat, finite-difference Hessian to precondition DFT's relaxation, 4 runs (28 atoms): 8 to 19 s each on 4 vCPUs, summing to 55 s.", "VASP, rVV10 relaxation, 4 runs (28 atoms, spin-polarised): from 27 min (36 k-points, 6 steps) to 65 min (90 k-points, 5 steps) on 32 vCPUs, summing to 3.4 h.", "VASP, rVV10 single point with band energies (28 atoms, 90 k-points, bands at 211 k-points, spin-polarised): 34 min on 32 vCPUs (Intel Xeon).", "Together these used 312 vCPU-hours."]}}